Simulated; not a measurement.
{"material": "AlN with In on 25% of the cation sites, with the dopants in quasi-random arrangement 4, stress-free", "series": ["AlN with 12 In on cation sites, in a cell of 48 formula units, stress-free: the dopants' arrangement changes", "AlN with 12 X on cation sites, in a cell of 48 formula units, with the dopants in quasi-random arrangement 4, stress-free: the element X changes", "AlN with n In on cation sites, in a cell of 48 formula units, with the dopants in quasi-random arrangement 4, stress-free: the number n changes"], "method": "Plane-wave PAW DFT in our DFT code, with static nuclei, in a neutral periodic cell of 48 formula units, Al36In12N48. Structures were searched with the learned potential PET-MAD, which also proposed the steps, and relaxed on r²SCAN+rVV10's forces at the k-point (¼, ¼, ¼). Values in r²SCAN, PBEsol and LDA are each relaxed again in that functional, on its own lattice, and HSE06's are single points on the r²SCAN+rVV10 structures. Energies, gaps and charges are taken on four k-points that include Γ, after a search for lower electronic states, which also tries spin in the main method, and in the others if the gap is narrow. A gap is between the last filled and the first empty level there, a defect's included. The smooth cutoff is centred at 570 eV, or 510 eV in HSE06. The cell's size and c/a are free, and it keeps its hexagonal or cubic shape. The cations are in one fixed quasi-random arrangement. Coordinations are Hoppe's effective ones, with their weighted bond lengths. The layered structure is the wurtzite's own cell, relaxed with each column's mean buckling held at zero, so it needn't be a minimum. Rock salt and zinc blende have a quasi-random arrangement of their own. Two cells' levels are lined up by the mean electrostatic potential at their N atoms. There is no vibrational, surface or interface energy.", "known_errors": ["The checks against measurements give mean differences, for r²SCAN+rVV10 unless another method is named. Our marks were set beforehand. A value's is in brackets, and changes between compositions or stresses have to be within 50% of their size, with 80% going the right way.", "The lattice constant a, against AlScN and GaScN films: 0.8% off on 13 values (mark 1%); the changes are 31% off; 9 of 9 go the right way. This met our marks.", "The ratio c/a, against AlScN, AlBN, GaScN and ZnMgO films: 0.9% off on 20 values (mark 1.5%); the changes are 33% off; 12 of 12 go the right way. This met our marks.", "The HSE06 gap, against AlScN, AlBN, AlYN and ZnMgO films: 12% off on 13 values (mark 10%); the changes are 39% off; 7 of 8 go the right way. This missed our marks.", "The dopant's share past which rock salt is lower than wurtzite, against where it first appears in films: 33% off on 4 values (mark 25%). This missed our marks. It's 49% against 35 to 40% in AlScN, 37% against 58% in ZnMgO, and 19% against 30% in AlCrN.", "Other dopants weren't checked, nor the effects of vacancies or strain.", "VASP's r²SCAN+rVV10 differs by 1% on 7 energies (of 339 meV per formula unit on average).", "In undoped crystals, on 33 energies (of 350 meV per formula unit on average), the differences from the RPA are 3% for r²SCAN+rVV10, 5% for r²SCAN, 9% for PBEsol, 6% for LDA and 4% for HSE06.", "A doped cell's stress-free phases are searched twice, the second time harder. So a lower form may remain.", "Another quasi-random arrangement of the dopants changed 36 energies between phases by 5% on average, and 27 meV per formula unit at most."], "energy_over_the_wurtzite_phase_meV_per_formula_unit": {"layered hexagonal (held flat)": {"r²SCAN+rVV10": 326.8, "r²SCAN": 336.0, "PBEsol": 296.3, "LDA": 302.1, "HSE06": 329.1, "methods_agree_on_the_sign": "yes"}, "rock salt": {"r²SCAN+rVV10": 512.1, "r²SCAN": 557.7, "PBEsol": 440.5, "LDA": 440.1, "HSE06": 531.3, "methods_agree_on_the_sign": "yes"}, "zinc blende": {"r²SCAN+rVV10": 31.6, "r²SCAN": 32.0, "PBEsol": 27.2, "LDA": 26.4, "HSE06": 35.8, "methods_agree_on_the_sign": "yes"}}, "lowest_of_these": {"r²SCAN+rVV10": "wurtzite", "r²SCAN": "wurtzite", "PBEsol": "wurtzite", "LDA": "wurtzite", "HSE06": "wurtzite"}, "changes": {"from": "AlN with In on 25% of the cation sites, stress-free", "the wurtzite phase's own energy, in meV per formula unit": {"r²SCAN+rVV10": 5.5, "r²SCAN": 5.5, "PBEsol": 4.9, "LDA": 5.0, "HSE06": 5.3, "methods_agree_on_the_sign": "yes"}, "the layered hexagonal (held flat) phase's energy over the wurtzite phase's, in meV per formula unit": {"r²SCAN+rVV10": -4.6, "r²SCAN": -4.6, "PBEsol": -4.0, "LDA": -4.0, "HSE06": -4.3, "methods_agree_on_the_sign": "yes"}, "the rock salt phase's energy over the wurtzite phase's, in meV per formula unit": {"r²SCAN+rVV10": -3.5, "r²SCAN": -3.5, "PBEsol": -3.0, "LDA": -3.1, "HSE06": -3.3, "methods_agree_on_the_sign": "yes"}, "the zinc blende phase's energy over the wurtzite phase's, in meV per formula unit": {"r²SCAN+rVV10": -2.9, "r²SCAN": -3.0, "PBEsol": -2.5, "LDA": -2.6, "HSE06": -2.7, "methods_agree_on_the_sign": "yes"}, "the wurtzite phase's gap, in eV": {"r²SCAN+rVV10": -0.04, "r²SCAN": -0.04, "PBEsol": -0.03, "LDA": -0.03, "HSE06": -0.04, "methods_agree_on_the_sign": "too close to tell"}, "the wurtzite phase's last filled and first empty levels, in eV": {"HSE06": [0.02, -0.01]}}, "phases": {"wurtzite": {"search": "PET-MAD relaxed 51 starts, of which 51 kept this phase, and r²SCAN+rVV10 refined 2.", "r²SCAN+rVV10": {"a_A": 3.208, "c_A": 5.16, "c_over_a": 1.609, "mean_u": 0.3806, "least_and_most_buckling_of_a_column_A": [0.42, 0.72], "volume_per_cation_site_A3": 22.99, "by_element": {"Al": {"coordination": 4.0, "bond_A": 1.904, "bader_charge_e": 2.5}, "In": {"coordination": 4.0, "bond_A": 2.121, "bader_charge_e": 1.55}, "N": {"coordination": 3.7, "bond_A": 1.934, "bader_charge_e": -2.26}}}, "r²SCAN": {"a_A": 3.213, "c_A": 5.169}, "PBEsol": {"a_A": 3.213, "c_A": 5.172}, "LDA": {"a_A": 3.187, "c_A": 5.132}, "gap_eV": {"r²SCAN+rVV10": 2.88, "r²SCAN": 2.89, "PBEsol": 2.37, "LDA": 2.56, "HSE06": 3.66}}, "layered hexagonal (held flat)": {"r²SCAN+rVV10": {"a_A": 3.39, "c_A": 4.414, "c_over_a": 1.302, "mean_u": 0.5, "least_and_most_buckling_of_a_column_A": [0.0, 0.0], "volume_per_cation_site_A3": 21.96, "by_element": {"Al": {"coordination": 4.2, "bond_A": 1.951, "bader_charge_e": 2.51}, "In": {"coordination": 4.6, "bond_A": 2.154, "bader_charge_e": 1.64}, "N": {"coordination": 4.1, "bond_A": 1.986, "bader_charge_e": -2.3}}}, "r²SCAN": {"a_A": 3.393, "c_A": 4.428}, "PBEsol": {"a_A": 3.399, "c_A": 4.419}, "LDA": {"a_A": 3.372, "c_A": 4.378}, "gap_eV": {"r²SCAN+rVV10": 2.25, "r²SCAN": 2.25, "PBEsol": 1.76, "LDA": 1.96, "HSE06": 3.0}, "last_filled_and_first_empty_levels'_shifts_from_the_wurtzite_phase_eV": {"HSE06": [0.9, 0.24]}}, "rock salt": {"search": "PET-MAD relaxed 51 starts, of which 51 kept this phase, and r²SCAN+rVV10 refined 2.", "r²SCAN+rVV10": {"a_A": 4.221, "volume_per_cation_site_A3": 18.81, "by_element": {"In": {"coordination": 5.9, "bond_A": 2.208, "bader_charge_e": 1.72}, "Al": {"coordination": 5.7, "bond_A": 2.06, "bader_charge_e": 2.53}, "N": {"coordination": 5.6, "bond_A": 2.087, "bader_charge_e": -2.33}}}, "r²SCAN": {"a_A": 4.228}, "PBEsol": {"a_A": 4.229}, "LDA": {"a_A": 4.194}, "gap_eV": {"r²SCAN+rVV10": 3.77, "r²SCAN": 3.75, "PBEsol": 2.99, "LDA": 3.05, "HSE06": 4.43}, "last_filled_and_first_empty_levels'_shifts_from_the_wurtzite_phase_eV": {"HSE06": [0.51, 1.28]}}, "zinc blende": {"search": "PET-MAD relaxed 51 starts, of which 51 kept this phase, and r²SCAN+rVV10 refined 2.", "r²SCAN+rVV10": {"a_A": 4.515, "volume_per_cation_site_A3": 23.01, "by_element": {"In": {"coordination": 4.0, "bond_A": 2.122, "bader_charge_e": 1.52}, "Al": {"coordination": 4.0, "bond_A": 1.904, "bader_charge_e": 2.49}, "N": {"coordination": 3.7, "bond_A": 1.934, "bader_charge_e": -2.25}}}, "r²SCAN": {"a_A": 4.522}, "PBEsol": {"a_A": 4.523}, "LDA": {"a_A": 4.486}, "gap_eV": {"r²SCAN+rVV10": 2.7, "r²SCAN": 2.71, "PBEsol": 2.19, "LDA": 2.38, "HSE06": 3.46}, "last_filled_and_first_empty_levels'_shifts_from_the_wurtzite_phase_eV": {"HSE06": [0.02, -0.19]}}}, "r²SCAN+rVV10_structure_of_the_wurtzite_phase": {"cell_A": [[9.624, 0.0, 0.0], [0.0, 11.112, 0.0], [0.0, 0.0, 10.32]], "fractional_positions": {"Al": "0.9999 0.9999 0.9948; 0.1593 0.2515 0.9992; 0.0068 0.1666 0.2448; 0.1652 0.4194 0.2509; 0.0027 0.9978 0.5038; 0.0036 0.1667 0.7535; 0.1635 0.4180 0.7502; 0.0010 0.4989 0.9983; 0.1601 0.7507 0.9975; 0.0063 0.6625 0.2479; 0.1639 0.9176 0.2533; 0.0044 0.5049 0.4995; 0.1645 0.7511 0.4981; 0.0036 0.6654 0.7485; 0.1618 0.9143 0.7460; 0.3249 0.1685 0.2565; 0.4895 0.4155 0.2613; 0.3275 0.9967 0.5061; 0.4918 0.2518 0.5028; 0.3258 0.1683 0.7482; 0.4934 0.4217 0.7434; 0.4985 0.7525 0.9905; 0.3263 0.6665 0.2537; 0.3269 0.5061 0.5009; 0.4945 0.7482 0.5101; 0.3282 0.6706 0.7457; 0.4981 0.9115 0.7517; 0.6746 0.9944 0.9930; 0.8466 0.2481 0.9996; 0.8467 0.4135 0.2500; 0.8423 0.2516 0.5006; 0.8433 0.4185 0.7499; 0.8404 0.7492 0.9905; 0.8399 0.7482 0.5089; 0.6679 0.6691 0.7504; 0.8393 0.9121 0.7542", "In": "0.1625 0.2518 0.4979; 0.3245 0.9959 0.9958; 0.4967 0.2481 0.0013; 0.3263 0.5081 0.0011; 0.4912 0.9122 0.2516; 0.6712 0.1757 0.2501; 0.6679 0.9980 0.5050; 0.6693 0.1718 0.7478; 0.6740 0.4998 0.9985; 0.6665 0.6634 0.2498; 0.8458 0.9119 0.2465; 0.6708 0.4952 0.5004", "N": "0.0190 0.0086 0.1784; 0.1671 0.2553 0.1921; 0.9849 0.1536 0.4294; 0.1655 0.4335 0.4346; 0.9997 0.0023 0.6901; 0.1636 0.2523 0.7025; 0.0022 0.1626 0.9383; 0.1514 0.4110 0.9344; 0.0044 0.5008 0.1859; 0.1659 0.7518 0.1897; 0.9997 0.6671 0.4373; 0.1644 0.9161 0.4418; 0.0028 0.5034 0.6859; 0.1639 0.7511 0.6838; 0.0024 0.6614 0.9349; 0.1451 0.9059 0.9284; 0.3141 0.0098 0.2006; 0.4783 0.2573 0.2052; 0.3443 0.1554 0.4400; 0.4793 0.4129 0.4441; 0.3304 0.9992 0.6946; 0.4808 0.2583 0.6863; 0.3132 0.1735 0.9284; 0.4968 0.4203 0.9217; 0.3301 0.5024 0.2076; 0.4808 0.7362 0.1725; 0.3322 0.6698 0.4415; 0.4822 0.9074 0.4569; 0.3271 0.5049 0.6889; 0.4976 0.7464 0.6937; 0.3278 0.6874 0.9287; 0.5123 0.9132 0.9354; 0.6671 0.9977 0.1762; 0.8570 0.2574 0.1821; 0.6672 0.1865 0.4597; 0.8571 0.4100 0.4340; 0.6688 0.9829 0.7090; 0.8550 0.2592 0.6836; 0.6867 0.1604 0.9547; 0.8523 0.4070 0.9332; 0.6669 0.4746 0.2090; 0.8518 0.7350 0.1721; 0.6670 0.6841 0.4562; 0.8511 0.9065 0.4520; 0.6704 0.4992 0.7085; 0.8383 0.7472 0.6945; 0.6689 0.6827 0.9346; 0.8397 0.9141 0.9401"}}, "run_times": ["one phase's search with PET-MAD, and its r²SCAN+rVV10 relaxations in our DFT code, 6 runs (96 atoms): 81 to 322 s each on 8 vCPUs (AMD EPYC, Intel Xeon).", "one route's r²SCAN+rVV10 relaxations and elastic bands in our DFT code, with starts and steps from PET-MAD (96 atoms): 558 s on 8 vCPUs (Intel Xeon).", "r²SCAN+rVV10 single points in our DFT code, with a search for lower electronic states and Bader charges (96 atoms): 393 s on 8 vCPUs (Intel Xeon).", "the phases, bands and saddle relaxed again in r²SCAN, in our DFT code, with steps from PET-MAD (96 atoms): 334 s on 8 vCPUs (Intel Xeon).", "r²SCAN single points in our DFT code, with a search for lower electronic states (96 atoms): 99 s on 8 vCPUs (Intel Xeon).", "the phases, bands and saddle relaxed again in PBEsol, in our DFT code, with steps from PET-MAD (96 atoms): 342 s on 8 vCPUs (AMD EPYC).", "PBEsol single points in our DFT code, with a search for lower electronic states (96 atoms): 202 s on 8 vCPUs (Intel Xeon).", "the phases, bands and saddle relaxed again in LDA, in our DFT code, with steps from PET-MAD (96 atoms): 213 s on 8 vCPUs (AMD EPYC).", "LDA single points in our DFT code, with a search for lower electronic states (96 atoms): 198 s on 8 vCPUs (Intel Xeon).", "HSE06 single points in our DFT code, with a search for lower electronic states (96 atoms): 2,136 s on 16 vCPUs (Intel Xeon)."]}